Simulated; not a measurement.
{"formula": "CsCaTaS4", "space_group": "P2_1/m", "property": "effective masses", "method": {"name": "r²SCAN+rVV10 without spin–orbit coupling or phonons, as the bare bands' conductivity masses, averaged over each edge's carriers at 300 K", "program": "The DFT code and BoltzTraP2 26.3.1", "known_error": "In our tests against HSE06 with spin–orbit coupling, r²SCAN's mean masses were 8% off for the electrons of 12 semiconductors and 13% off for the holes of nine, which were mostly too light."}, "notes": ["A carrier's mass is the harmonic mean over directions.", "The distance to the next band is the least at one k-point, among the states within 0.1 eV of the edge.", "Coordinates of k are in the reciprocal axes of the conventional cell.", "The remaining notes are on the crystal's structure and ground state.", "The gap in r²SCAN+rVV10 is typically 20 to 30% too narrow, by our tests."], "structure": {"cell": {"a": 6.703, "b": 6.925, "c": 9.421, "beta": 108.53}, "sites": [["Cs", "2e", 0.2353, 0.25, 0.4392], ["Ca", "2e", 0.2765, 0.25, 0.9538], ["Ta", "2e", 0.7198, 0.25, 0.8341], ["S", "2e", 0.9181, 0.25, 0.6784], ["S", "2e", 0.9328, 0.25, 0.0725], ["S", "4f", 0.5043, 0.0056, 0.2027]], "relaxed_in": "r²SCAN+rVV10", "starting_structure": "a calculated one from the Alexandria database"}, "values": {"electron_mass_mₑ": 1.6, "electron_masses_by_direction_mₑ": {"along b": 0.74, "at 4° from [10−1]": 2.8, "at 16° from [101]": 4.5}, "electron_density_of_states_mass_mₑ": 2.3, "effective_density_of_conduction_states_at_300_K_per_cm3": 8.9e+19, "conduction_bottom_at": "Γ", "distance_to_the_next_conduction_band_eV": 0.24, "hole_mass_mₑ": 1.5, "hole_masses_by_direction_mₑ": {"along b": 0.56, "at 7° from a": 5.6, "at 7° from the normal to the ab plane": 21}, "hole_density_of_states_mass_mₑ": 3.5, "effective_density_of_valence_states_at_300_K_per_cm3": 1.6e+20, "valence_top_at": "near k = (0.4, 0, 0.21)", "distance_to_the_next_valence_band_eV": 0.06}, "ground_state": {"method": "r²SCAN+rVV10", "program": "dft", "energy_above_hull_meV_per_atom": 41, "magnetic_order": "none"}, "run_times": {"this_property": ["r²SCAN+rVV10 single point with band energies, 5 runs (14 atoms, 24 k-points): from 8 s (bands at 48 k-points) to 29 s (bands at 320 k-points) on 16 vCPUs, summing to 96 s.", "r²SCAN+rVV10 single point with band energies (14 atoms, 24 k-points, bands at 1 k-point): 23 s on 4 vCPUs (Intel Xeon).", "BoltzTraP2, band interpolation and Boltzmann transport (14 atoms, 7 bands, 434 irreducible k-points): 8 s on 4 vCPUs (AMD EPYC).", "Together these used 28 vCPU-minutes."]}}